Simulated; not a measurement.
{"formula": "PdCu", "space_group": "Pm-3m", "property": "phonon-limited electrical resistivity", "method": {"name": "Harmonic phonons and their coupling to the electrons by linear response in r²SCAN, without spin–orbit coupling, and then the Boltzmann equation, whose result our own script scales to the converged plasma energy", "program": "dft", "known_error": "In our tests it gave 0.35 to 1.6 times the measured resistivities of 37 compounds, and typically 0.85 times."}, "notes": ["The mesh of phonons stands for a supercell 13 Å wide. The electrons' smearing of 0.4 eV, with which the phonons were calculated, can hide a weak charge-density wave.", "The wire is a square one, whose walls scatter every electron diffusely.", "Spin fluctuations are left out, and if they are strong here they would add to the resistivity.", "In our tests on 20 superconductors, λ in r²SCAN was typically 1.5 times the value inferred from experiment."], "caution": "The crystal's structure or ground state is in some doubt; see the notes after the results.", "values": {"resistivity_300K_microohm_cm": 3.7, "resistivity_rise_300K_percent_per_K": 0.36, "resistivity_77K_microohm_cm": 0.62, "resistivity_of_8nm_wire_along_best_of_three_axes_300K_microohm_cm": 22, "current_weighted_mean_free_path_300K_nm": 35, "drude_lifetime_300K_fs": 37, "electronic_thermal_conductivity_by_wiedemann_franz_300K_W_per_m_K": 200, "plasma_energy_eV": 6.0, "root_mean_square_fermi_speed_1e6_m_per_s": 0.53, "states_of_both_spins_at_fermi_level_per_eV_per_atom": 0.65, "electron_phonon_coupling_lambda": 0.1, "transport_electron_phonon_coupling": 0.15, "phonon_energy_below_which_half_of_the_transport_coupling_lies_meV": 15}, "structure": {"cell": {"a": 2.98}, "sites": [["Pd", "1a", 0, 0, 0], ["Cu", "1b", 0.5, 0.5, 0.5]], "relaxed_in": "r²SCAN", "starting_structure": "a measured one from the Crystallography Open Database"}, "measured": ["The measured resistivity is 5.48 μΩ cm, with traces of the disordered fcc phase, at an unstated temperature, by measuring electrical resistance, on a polycrystal (Novikova et al., 2021).", "A measured resistivity includes scattering by defects, and in a magnet by spins."], "ground_state": {"method": "r²SCAN", "program": "dft", "energy_above_hull_meV_per_atom": 0, "magnetic_order": "none"}, "notes_on_the_results": {"notes": ["In μΩ cm, the resistivity is 1207 times the transport coupling, λ_tr, over the square of the plasma energy in eV, times 0.96 for how fully 300 K excites the phonons, and times 0.78 for the rest: the current favours the states that scatter least, and the bands change within kT of the Fermi level. The rise with temperature and the value at 77 K are by Ziman's formula, which at 77 K lay 10 to 80% above the full Boltzmann equation in our tests.", "The mean free path isn't scaled to the converged plasma energy, and its convergence with the mesh for the Fermi surface wasn't checked. With an eighth of the points on the mesh for the Fermi surface, the resistivity comes out 4% lower, and the wire's differs by 4%. The density of states on the mesh for the Fermi surface is 3% below the converged one, so λ is probably about as much too low. The phonons' own mesh wasn't refined. The phonons were calculated directly at only some of the wavevectors that would double the primitive cell, so an instability there could be missed. They are only interpolated at q = (0.5, 0, 0) and q = (0.5, 0.5, 0) in the reciprocal axes of the cell that is given.", "The remaining notes are on the crystal's structure and ground state.", "Learned potentials relaxed some other structures of this formula and put them higher, and DFT didn't calculate them, so one may still be lower."]}, "run_times": {"this_property": ["r²SCAN single point (2 atoms, 500 k-points): 3 s on 4 vCPUs (AMD EPYC).", "r²SCAN relaxation, 2 runs (2 atoms): 10 s (3,456 k-points, 3 steps) and 14 s (8,788 k-points, 2 steps) on 4 vCPUs (AMD EPYC).", "r²SCAN DFPT electron–phonon coupling with its ground state, Boltzmann resistivity and Eliashberg equations (2 atoms, 1,458 k-points, 54-point q-mesh, 27,648-point fine k- and q-mesh): 4.7 min on 16 vCPUs (AMD EPYC).", "Together these used 78 vCPU-minutes."]}}